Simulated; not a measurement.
{"material": "amorphous SiO₂/largely crystalline HfO₂ with an oxide layer of 75% P and 25% Ge", "family": "dipole layers between amorphous silica and largely crystalline hafnia", "design": {"dopant": "P", "codopant": "Ge", "share": 25}, "added_cations_1e14_per_cm2": {"Ge": 1.81, "P": 5.44}, "method": "Learned potentials made this structure. NEP89 quenched the two films, and PET-MAD relaxed them, and then, with every mass set to 25 u, melted the middle of the stack at 5000 K, held it at 3200 K for 4.5 ps, cooled it to 1400 K in 9 ps and then to 100 K, and relaxed it. r²SCAN at 500 eV (PAW, Γ point, dipole correction) then relaxed it for up to 12 steps, towards 0.12 eV/Å. Atoms tagged 0 stayed where the potentials put them, and those tagged 2 moved as one body. The undoped stacks' and crystalline oxides' values were calculated beforehand in the DFT code, with the same PAW files. A threshold shift is the vacuum step of a blank, which is the same stack with a layer of HfO₂, less this stack's. In trials with P alone, no chain of bonds joined the silica to the hafnia in 3 of 16 cells. The shift of such a cell is that of two separate faces with the oxide between them, and not of a bonded gate stack.", "check_against_measurements": "This method missed its check: for six elements, differences between mean shifts were 0.32 V off, where 0.25 was allowed and predicting no change gives 0.44. That supports a large change's direction, and not its size. The other quantities are unchecked. No measured shift was compared for Ge. No measured shift was compared for P.", "limits": "There is no silicon channel, gate metal or fixed charge, and the layer was put at the interface by hand. The potentials have no explicit long-range electrostatics. PET-MAD's energies favour large dipoles more than r²SCAN's do, so it probably exaggerates differences between layers. The slab's free faces can set its gap. The melt's height is fixed by an assumed volume for each oxide, which the added thickness mostly repeats.", "note": "This is one small glass. Its step scatters from glass to glass by 0.6 to 1.2 V, depending on the layer, so only the mean of many is a prediction. A state's shares are as the DFT code divides it among the atoms, and another division would give other shares.", "zero_of_the_shifts": "The blank only adds HfO₂ to HfO₂, which should shift nothing, yet its vacuum step lies 0.26 ± 0.05 V from that of the stack with no layer, for an unknown cause. So the zero of these shifts is unsure by about that much, and those from the blank were mostly more negative than the measured ones. This layer's mean shift is negative from the blank and positive from the stack with no layer, so the calculation doesn't show which way it moves a threshold.", "threshold_shift_of_all_cells_V": {"mean": -0.185, "standard_error": 0.107, "cells": 119, "mean_from_the_stack_with_no_layer": 0.08}, "r2SCAN": {"vacuum_step_hafnia_less_silica_eV": 1.378, "slab_gap_eV": 2.769, "highest_filled_state_shares": {"O": 0.95, "Si": 0.0, "Hf": 0.05, "P": 0.0, "Ge": 0.0}, "lowest_empty_state_shares": {"O": 0.69, "Si": 0.27, "Hf": 0.0, "P": 0.01, "Ge": 0.03}, "threshold_shift_V": -2.971, "largest_force_left_eV_per_angstrom": 0.096, "dopants": {"Ge": {"effective_coordination_number": 4.06, "oxygen_bond_angstrom": 1.78, "share_of_its_oxygens_on_Si": 0.11, "share_of_its_oxygens_on_Hf": 0.67}, "P": {"effective_coordination_number": 3.88, "oxygen_bond_angstrom": 1.533, "share_of_its_oxygens_on_Si": 0.14, "share_of_its_oxygens_on_Hf": 0.59}}, "Si_O_Si_bridges": 46, "oxygens_on_one_Si": 4, "O_O_bonds": 0}, "structure_from_the_learned_potentials": {"cell_angstrom": [10.5, 10.5, 30.0], "elements": "O O O Si O O Si O O Si Si Si O O Si Si O Si O Si O Si Si Si O O Si O Si O O O Si Si O O Si O O Si O O Si O O O O O O O O O O Si O Si Si O O Si O O O O O O O O Si O O O O O O O Hf Hf Hf Hf Hf Hf O Hf O Hf O O O O Hf O Hf O O O Hf O O Hf O O O O O O Hf Hf O O O O Hf Hf O O O O O O O O O O Hf O O O O O Hf Hf Hf Hf O Hf O Hf O O O O O Hf O O O O O O O O P O O P O P O O Ge P Ge O P O O P O O O", "tags": "100100001000001110111101111100100010100001000010111100110001100001110101211222212111111212221122221122111111212121212111212221212211222212121221111111111111111111111111111", "positions_angstrom": [[1.334, 10.088, 12.639], [1.394, 6.51, 7.372], [8.62, 4.161, 5.115], [0.39, 6.437, 10.853], [8.257, 10.079, 8.654], [5.277, 7.773, 5.586], [3.845, 8.242, 6.154], [9.301, 0.424, 6.553], [5.165, 8.552, 9.952], [4.896, 7.31, 8.865], [1.675, 0.043, 8.74], [8.517, 4.153, 8.243], [9.757, 8.275, 7.286], [2.667, 0.768, 7.703], [8.537, 9.946, 10.213], [7.079, 2.123, 10.945], [5.742, 2.244, 11.883], [6.628, 7.547, 6.44], [4.242, 6.071, 9.721], [2.654, 0.015, 11.786], [4.067, 2.059, 9.841], [7.809, 8.769, 12.538], [4.367, 3.67, 6.157], [5.196, 8.75, 11.559], [10.098, 9.932, 10.674], [9.826, 5.412, 11.563], [8.455, 4.676, 11.176], [0.539, 7.696, 11.881], [2.022, 5.938, 5.99], [6.277, 7.185, 8.007], [8.009, 8.542, 10.92], [3.202, 4.806, 6.023], [3.911, 0.792, 6.693], [8.727, 9.536, 7.204], [6.552, 2.562, 9.465], [3.847, 7.892, 7.758], [0.072, 9.245, 12.086], [3.892, 2.138, 5.735], [4.679, 3.568, 7.747], [0.535, 7.675, 8.093], [0.061, 2.708, 6.284], [8.266, 3.106, 11.47], [7.195, 4.681, 5.785], [7.486, 8.92, 6.373], [1.434, 8.998, 8.336], [0.747, 5.16, 5.273], [1.482, 6.185, 17.977], [3.81, 9.864, 5.912], [10.402, 7.069, 9.459], [7.735, 0.658, 10.926], [5.558, 5.702, 13.865], [3.208, 1.484, 12.225], [7.202, 4.192, 7.323], [10.064, 4.243, 5.934], [7.56, 7.35, 13.384], [3.266, 5.48, 10.906], [5.148, 2.332, 8.675], [7.341, 6.294, 5.724], [0.371, 0.977, 8.539], [4.193, 2.466, 11.396], [2.264, 0.044, 10.233], [2.702, 7.331, 5.4], [9.688, 4.899, 7.386], [8.979, 2.593, 8.359], [5.714, 4.137, 5.307], [1.711, 5.559, 10.472], [3.778, 4.033, 11.433], [8.226, 4.929, 9.614], [9.943, 1.676, 7.408], [3.211, 6.347, 12.272], [5.21, 1.019, 7.689], [3.813, 9.399, 12.032], [9.903, 0.76, 24.885], [5.221, 2.892, 19.576], [3.126, 4.628, 14.713], [1.154, 3.153, 22.869], [2.906, 4.57, 23.351], [1.154, 1.907, 24.457], [8.159, 7.152, 24.46], [1.001, 1.383, 17.795], [6.406, 4.571, 23.35], [8.188, 2.983, 20.836], [2.88, 1.979, 20.981], [8.45, 7.827, 18.042], [1.978, 2.946, 17.069], [3.531, 4.0, 16.658], [7.341, 8.598, 19.415], [8.165, 8.401, 22.878], [4.194, 4.835, 18.409], [1.155, 5.68, 23.07], [9.906, 9.816, 23.363], [1.157, 8.402, 22.877], [10.066, 4.874, 19.075], [4.778, 2.567, 16.617], [9.91, 8.448, 24.84], [2.905, 8.45, 24.833], [8.155, 1.905, 24.455], [2.903, 3.203, 24.826], [3.592, 7.628, 14.446], [6.086, 5.043, 19.38], [9.904, 3.201, 24.831], [4.654, 0.432, 23.066], [9.915, 9.443, 21.178], [9.221, 4.75, 17.183], [7.367, 1.453, 19.707], [5.093, 6.647, 20.11], [4.678, 8.542, 20.741], [2.869, 5.724, 19.678], [4.657, 5.684, 23.062], [2.442, 7.418, 20.516], [6.403, 3.201, 24.821], [3.461, 4.588, 21.23], [2.903, 9.818, 23.359], [8.137, 10.164, 20.407], [2.91, 6.007, 24.879], [6.375, 4.248, 21.27], [8.157, 0.428, 23.071], [9.904, 4.13, 21.162], [7.586, 5.118, 15.302], [10.366, 2.671, 18.845], [2.905, 0.762, 24.882], [8.07, 4.473, 19.499], [1.153, 0.43, 23.072], [4.652, 3.158, 22.867], [6.404, 9.819, 23.359], [6.226, 9.782, 21.259], [6.407, 6.008, 24.878], [3.069, 9.722, 21.286], [8.161, 3.153, 22.869], [8.158, 5.681, 23.067], [6.196, 1.996, 17.92], [0.843, 2.434, 20.754], [4.653, 1.908, 24.451], [4.658, 7.154, 24.457], [9.906, 6.006, 24.883], [9.906, 4.568, 23.355], [4.302, 9.002, 16.368], [1.157, 7.153, 24.461], [5.572, 7.169, 11.936], [6.408, 8.45, 24.831], [9.572, 1.524, 21.166], [4.656, 8.406, 22.875], [6.402, 0.761, 24.879], [1.295, 9.154, 20.499], [7.185, 5.304, 12.023], [10.153, 0.559, 16.492], [1.089, 8.657, 18.498], [7.207, 6.25, 17.621], [6.335, 9.49, 12.502], [2.807, 0.248, 17.363], [1.439, 4.349, 19.78], [8.206, 9.299, 16.446], [4.024, 9.941, 17.684], [6.785, 3.944, 17.448], [5.323, 0.184, 17.843], [0.99, 7.553, 17.467], [7.799, 1.244, 16.935], [6.492, 6.359, 12.869], [9.119, 10.168, 18.519], [9.609, 6.791, 19.262], [4.237, 3.002, 21.038], [7.765, 4.979, 16.751], [3.754, 5.935, 13.86], [1.218, 0.595, 19.649], [3.531, 7.701, 15.996], [2.032, 7.995, 16.306], [9.231, 9.338, 13.062], [8.786, 0.076, 17.039], [10.179, 7.551, 16.75], [4.051, 6.447, 16.568], [3.913, 8.965, 18.832]]}, "structure_after_r2SCAN": {"cell_angstrom": [10.5, 10.5, 30.0], "elements": "O O O Si O O Si O O Si Si Si O O Si Si O Si O Si O Si Si Si O O Si O Si O O O Si Si O O Si O O Si O O Si O O O O O O O O O O Si O Si Si O O Si O O O O O O O O Si O O O O O O O Hf Hf Hf Hf Hf Hf O Hf O Hf O O O O Hf O Hf O O O Hf O O Hf O O O O O O Hf Hf O O O O Hf Hf O O O O O O O O O O Hf O O O O O Hf Hf Hf Hf O Hf O Hf O O O O O Hf O O O O O O O O P O O P O P O O Ge P Ge O P O O P O O O", "tags": "100100001000001110111101111100100010100001000010111100110001100001110101211222212111111212221122221122111111212121212111212221212211222212121221111111111111111111111111111", "positions_angstrom": [[1.341, 10.131, 12.634], [1.394, 6.51, 7.372], [8.62, 4.161, 5.115], [0.408, 6.475, 10.886], [8.257, 10.079, 8.654], [5.277, 7.773, 5.586], [3.845, 8.242, 6.154], [9.301, 0.424, 6.553], [5.176, 8.56, 9.938], [4.896, 7.31, 8.865], [1.675, 0.043, 8.74], [8.517, 4.153, 8.243], [9.757, 8.275, 7.286], [2.667, 0.768, 7.703], [8.543, 9.963, 10.219], [7.085, 2.145, 10.939], [5.754, 2.263, 11.866], [6.628, 7.547, 6.44], [4.247, 6.107, 9.765], [2.662, 0.036, 11.785], [4.074, 2.081, 9.841], [7.812, 8.805, 12.541], [4.367, 3.67, 6.157], [5.205, 8.758, 11.554], [10.103, 9.961, 10.669], [9.84, 5.428, 11.545], [8.463, 4.703, 11.179], [0.519, 7.745, 11.89], [2.022, 5.938, 5.99], [6.277, 7.185, 8.007], [8.023, 8.564, 10.921], [3.202, 4.806, 6.023], [3.911, 0.792, 6.693], [8.727, 9.536, 7.204], [6.56, 2.564, 9.443], [3.847, 7.892, 7.758], [0.07, 9.296, 12.104], [3.892, 2.138, 5.735], [4.679, 3.568, 7.747], [0.535, 7.675, 8.093], [0.061, 2.708, 6.284], [8.279, 3.128, 11.442], [7.195, 4.681, 5.785], [7.486, 8.92, 6.373], [1.434, 8.998, 8.336], [0.747, 5.16, 5.273], [1.818, 6.442, 18.139], [3.81, 9.864, 5.912], [10.43, 7.065, 9.461], [7.734, 0.678, 10.908], [5.621, 5.747, 13.908], [3.218, 1.502, 12.211], [7.202, 4.192, 7.323], [10.064, 4.243, 5.934], [7.593, 7.39, 13.379], [3.309, 5.539, 11.02], [5.148, 2.332, 8.675], [7.341, 6.294, 5.724], [0.371, 0.977, 8.539], [4.202, 2.496, 11.404], [2.264, 0.056, 10.224], [2.702, 7.331, 5.4], [9.688, 4.899, 7.386], [8.979, 2.593, 8.359], [5.714, 4.137, 5.307], [1.761, 5.643, 10.559], [3.802, 4.058, 11.443], [8.223, 4.938, 9.604], [9.943, 1.676, 7.408], [3.286, 6.369, 12.4], [5.21, 1.019, 7.689], [3.814, 9.41, 11.99], [10.07, 0.945, 25.142], [5.313, 3.164, 19.649], [3.155, 4.794, 14.886], [1.321, 3.338, 23.126], [3.073, 4.755, 23.608], [1.321, 2.092, 24.714], [8.327, 7.337, 24.717], [1.183, 1.559, 18.077], [6.573, 4.756, 23.607], [8.346, 3.188, 21.1], [3.113, 2.331, 21.201], [8.732, 7.982, 18.172], [2.213, 3.11, 17.373], [3.675, 4.241, 16.88], [7.804, 8.962, 19.504], [8.332, 8.586, 23.135], [4.349, 5.169, 18.579], [1.322, 5.866, 23.327], [10.074, 10.001, 23.62], [1.324, 8.587, 23.134], [10.214, 5.071, 19.365], [4.988, 2.891, 16.762], [10.077, 8.634, 25.097], [3.072, 8.635, 25.09], [8.322, 2.09, 24.712], [3.07, 3.388, 25.083], [3.774, 7.83, 14.52], [6.233, 5.266, 19.567], [10.071, 3.386, 25.088], [4.822, 0.617, 23.324], [10.12, 9.674, 21.42], [9.384, 5.026, 17.424], [7.476, 1.725, 19.942], [5.376, 6.891, 20.347], [4.832, 8.752, 21.008], [3.052, 5.965, 19.925], [4.824, 5.87, 23.319], [2.722, 7.698, 20.724], [6.57, 3.387, 25.078], [3.688, 4.863, 21.456], [3.07, 10.004, 23.616], [8.391, 10.47, 20.634], [3.077, 6.193, 25.136], [6.401, 4.3, 21.478], [8.324, 0.613, 23.328], [10.065, 4.332, 21.419], [7.734, 5.381, 15.533], [10.628, 2.933, 19.096], [3.072, 0.947, 25.139], [8.214, 4.74, 19.806], [1.32, 0.615, 23.329], [4.82, 3.343, 23.124], [6.572, 10.004, 23.616], [6.45, 9.922, 21.46], [6.574, 6.193, 25.135], [3.245, 9.969, 21.535], [8.328, 3.338, 23.126], [8.325, 5.866, 23.324], [6.359, 2.244, 18.108], [1.081, 2.679, 21.023], [4.821, 2.093, 24.708], [4.825, 7.339, 24.714], [10.073, 6.191, 25.14], [10.074, 4.753, 23.612], [4.559, 9.181, 16.5], [1.324, 7.338, 24.718], [5.605, 7.188, 11.934], [6.575, 8.635, 25.088], [9.732, 1.745, 21.364], [4.823, 8.592, 23.132], [6.57, 0.946, 25.136], [1.492, 9.394, 20.733], [7.212, 5.344, 12.029], [10.381, 0.914, 16.614], [1.324, 8.898, 18.681], [7.366, 6.501, 17.841], [6.338, 9.514, 12.485], [3.004, 0.392, 17.547], [1.591, 4.661, 20.086], [8.546, 9.602, 16.789], [4.261, 10.136, 17.839], [6.988, 4.191, 17.691], [5.535, 0.43, 17.901], [1.269, 7.783, 17.655], [7.998, 1.538, 17.117], [6.518, 6.394, 12.891], [9.506, 10.786, 18.773], [9.903, 7.016, 19.443], [4.541, 3.305, 21.268], [7.93, 5.226, 16.98], [3.814, 6.089, 14.049], [1.461, 0.828, 19.945], [3.773, 7.907, 16.098], [2.296, 8.218, 16.46], [9.221, 9.405, 13.054], [9.064, 0.449, 17.291], [10.47, 7.745, 16.91], [4.315, 6.609, 16.557], [4.235, 9.18, 19.006]]}, "run_times": ["melt and quench of 2 cells with the learned potential PET-MAD, 64 runs (171 atoms): 2,592 to 8,457 s each on 4 vCPUs (AMD EPYC, Intel Xeon).", "r²SCAN relaxation, 127 runs (171 atoms): 116 to 1,870 s each on 16 vCPUs (AMD EPYC, Intel Xeon).", "HSE06 single point, 4 runs (171 atoms): 499 to 594 s each on 16 vCPUs (AMD EPYC)."]}